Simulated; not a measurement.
{"formula": "Sr2Pd2Zn3", "space_group": "C2/m", "property": "orbital make-up of the electronic states", "method": {"name": "r²SCAN, with Löwdin's projections of the states", "program": "our DFT code", "known_error": "In our tests on 61 crystals, our DFT code and VASP agreed within 0.05 eV on a centre and 1 point on a share nine times in ten, but another choice of orbitals often changes a share by 10 to 60% of itself, and typically moves a centre by 0.1 eV, or by 0.3 for an early metal's d and 0.7 for a metal's p."}, "notes": ["Our DFT code projects the states on free atoms' orbitals, made orthogonal by Löwdin's method, and our own script averages over energy, so counts and shares are approximate.", "A shell's centre is the mean energy of the middle 80% of its filled states, over all its element's atoms, and its marks are the means around their 10% and 90% points. Its count includes its share of the bonds, so a formally empty shell has one too.", "In our tests against measurement (in arXiv:1505.05245 and arXiv:2007.11150), r²SCAN put the d states of Zn and Cd 1.6 to 3.2 eV too high.", "Energies are from the Fermi level, and states are counted down to −12 eV, or −17 for Zn 3d. A shell may have gaps between its marks, so its centre is a mean and needn't be a level. Weight in a distant band can pull a mark far out, and the centre too.", "Densities of states are of both spins, and are converged to about 5%, except beside narrow peaks and in dips. Those at the Fermi level are averaged over about 0.1 eV, so beside a steep edge they take in its tail.", "The empty d shell of Sr is projected on for the shares, and not for the counts.", "The d shell of Sr is wide enough to take in part of the neighbours' states, so its weight at the Fermi level can be too high."], "caution": "Some of these results are doubtful; see the notes after them.", "structure": {"cell": {"a": 10.99, "b": 4.128, "c": 7.546, "beta": 116.96}, "sites": [["Sr", "4i", 0.3656, 0, 0.2382], ["Pd", "4i", 0.3702, 0, 0.7982], ["Zn", "2a", 0, 0, 0], ["Zn", "4i", 0.1604, 0, 0.4338]], "relaxed_in": "r²SCAN", "starting_structure": "a calculated one from the Alexandria database"}, "values": {"filled_shells": {"Pd 4d": {"electrons_per_atom": 9.7, "centre_eV": -3.1, "lower_mark_eV": -4.3, "upper_mark_eV": -2.3}, "Zn 3d": {"electrons_per_atom": 10.0, "centre_eV": -7.3, "lower_mark_eV": -7.6, "upper_mark_eV": -7.0}}, "states_at_the_fermi_level_per_eV_per_atom": 0.44, "mean_states_per_eV_per_atom_in_ranges_from_the_fermi_level": {"−1.5 to 0 eV": 0.4, "−0.3 to 0 eV": 0.42, "0 to 0.3 eV": 0.38, "0 to 1.5 eV": 0.49}, "shares_at_the_fermi_level_percent": {"Sr 4d": 38, "Pd 4d": 9, "Zn 3d": 1, "the rest": 52}, "states_at_the_fermi_level_per_eV_per_atom_of_its_element": {"Sr 4d": 0.6, "Pd 4d": 0.13, "Zn 3d": 0.007}}, "ground_state": {"method": "r²SCAN", "program": "our DFT code", "energy_above_hull_meV_per_atom": 3, "magnetic_order": "none"}, "notes_on_the_results": {"notes": ["Within 1.5 eV of the Fermi level the density of states, per eV and atom and averaged over about 0.1 eV, is highest (0.67) at +1.45 eV. Within 1.5 eV of the Fermi level it is lowest (0.33) at +0.30 eV.", "The rest of the states lies in shells that aren't named, such as most elements' outer s, or in no orbital, as between the atoms. At the Fermi level it is so large that the named shells are a poor description. Most metals' empty p shells aren't projected on, so their neighbours' counts and shares take in part of that weight."]}, "run_times": {"this_property": ["Our DFT code, r²SCAN single point with density of states, 2 runs (7 atoms, 10×10×10 k-mesh, 18×18×18 k-mesh for the density of states): 65 to 77 s each on 16 vCPUs (AMD EPYC).", "Of these, the runs added for the analysis of the shells (methods run: r²SCAN) used 17 vCPU-minutes.", "Of these, the runs added for the analysis of the Fermi level (methods run: r²SCAN) used 21 vCPU-minutes.", "A calculation may also rest on runs that weren't added for it."]}}